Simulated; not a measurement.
{"series": "The ions of ZrHX, in the gas", "what_changes": "the ligand X", "about": "These values are gathered from the members' own records, and the series may have further members that aren't given here. A pair of members is compared in the methods that have both. The methods disagree on it if two put it in opposite orders, each by more than any stated margin, and it's otherwise too close to tell if one is within that margin. Signs are counted likewise. A percentage is null where the mean size is within the margin. Agreement between methods doesn't show that they're right.", "quantities": [{"quantity": "the vertical ionisation energy, in eV", "methods_and_checks": ["Single points in PySCF, in a triple-zeta basis with diffuse functions (quadruple zeta for CCSD(T)), on ωB97X-D3(BJ) structures, with a shared spin–orbit shift and, unless the value is vertical, zero-point energy. A member may never have been made. The check that follows covers only the members that are marked as within it. On 24 measured vertical ionisation energies of transition metals' compounds (d⁰ and d¹⁰ halides and oxides, metallocenes and two carbonyls), ωB97M-V is off by a mean of 0.22 eV (2.3%), which passes the limit of 5% that was set beforehand, as do its trends."], "members": [{"member": "ZrCpH (X = Cp)", "ωB97M-V": 6.05, "PBE0-D3(BJ)": 6.18, "r²SCAN-D4": 6.28, "B2GP-PLYP-D3(BJ)": 6.16, "CCSD(T)": 6.24}, {"member": "ZrH2 (X = H)", "ωB97M-V": 6.93, "PBE0-D3(BJ)": 7.09, "r²SCAN-D4": 7.21, "B2GP-PLYP-D3(BJ)": 7.02, "CCSD(T)": 7.02}, {"member": "ZrHF (X = F)", "ωB97M-V": 7.04, "PBE0-D3(BJ)": 7.2, "r²SCAN-D4": 7.26, "B2GP-PLYP-D3(BJ)": 7.12, "CCSD(T)": 7.14}, {"member": "ZrHCl (X = Cl)", "ωB97M-V": 7.17, "PBE0-D3(BJ)": 7.3, "r²SCAN-D4": 7.36, "B2GP-PLYP-D3(BJ)": 7.25, "CCSD(T)": 7.27}], "agreement": {"margin": 0.05, "all methods": {"on_each_member's_sign": {"agree": 4, "disagree": 0}, "on_each_pair's_order": {"agree": 5, "disagree": 0, "too_close_to_tell": 1}}, "PBE0-D3(BJ) against ωB97M-V": {"on_each_member's_sign": {"agree": 4, "disagree": 0}, "on_each_pair's_order": {"agree": 6, "disagree": 0}, "mean_difference": 0.145, "mean_absolute_difference_as_percent_of_the_mean_size": 2.1, "mean_absolute_difference_in_changes_between_members_as_percent_of_their_mean_size": 3.5}, "r²SCAN-D4 against ωB97M-V": {"on_each_member's_sign": {"agree": 4, "disagree": 0}, "on_each_pair's_order": {"agree": 5, "disagree": 0, "too_close_to_tell": 1}, "mean_difference": 0.23, "mean_absolute_difference_as_percent_of_the_mean_size": 3.4, "mean_absolute_difference_in_changes_between_members_as_percent_of_their_mean_size": 8.1}, "B2GP-PLYP-D3(BJ) against ωB97M-V": {"on_each_member's_sign": {"agree": 4, "disagree": 0}, "on_each_pair's_order": {"agree": 6, "disagree": 0}, "mean_difference": 0.09, "mean_absolute_difference_as_percent_of_the_mean_size": 1.3, "mean_absolute_difference_in_changes_between_members_as_percent_of_their_mean_size": 2.9}, "CCSD(T) against ωB97M-V": {"on_each_member's_sign": {"agree": 4, "disagree": 0}, "on_each_pair's_order": {"agree": 6, "disagree": 0}, "mean_difference": 0.12, "mean_absolute_difference_as_percent_of_the_mean_size": 1.8, "mean_absolute_difference_in_changes_between_members_as_percent_of_their_mean_size": 8.6}}}, {"quantity": "the adiabatic ionisation energy, in eV", "methods_and_checks": ["Single points in PySCF, in a triple-zeta basis with diffuse functions (quadruple zeta for CCSD(T)), on ωB97X-D3(BJ) structures, with a shared spin–orbit shift and, unless the value is vertical, zero-point energy. A member may never have been made. Each ion has the lowest form that any start reached. Other isomers weren't searched for, and may lie lower. The check that follows covers only the members that are marked as within it. On 23 measured adiabatic ionisation energies of transition metals' compounds (small oxides, carbonyls, Cp compounds and three monofluorides), ωB97M-V is off by a mean of 0.22 eV (2.9%), which passes the limit of 5% that was set beforehand, as do its trends."], "members": [{"member": "ZrCpH (X = Cp)", "ωB97M-V": 5.94, "PBE0-D3(BJ)": 5.96, "r²SCAN-D4": 6.02, "B2GP-PLYP-D3(BJ)": 5.99, "CCSD(T)": 6.04}, {"member": "ZrH2 (X = H)", "ωB97M-V": 6.87, "PBE0-D3(BJ)": 7.03, "r²SCAN-D4": 7.15, "B2GP-PLYP-D3(BJ)": 6.96, "CCSD(T)": 6.97}, {"member": "ZrHF (X = F)", "ωB97M-V": 6.94, "PBE0-D3(BJ)": 7.08, "r²SCAN-D4": 7.13, "B2GP-PLYP-D3(BJ)": 7.02, "CCSD(T)": 7.04}, {"member": "ZrHCl (X = Cl)", "ωB97M-V": 7.01, "PBE0-D3(BJ)": 7.08, "r²SCAN-D4": 7.1, "B2GP-PLYP-D3(BJ)": 7.02, "CCSD(T)": 7.02}], "agreement": {"margin": 0.05, "all methods": {"on_each_member's_sign": {"agree": 4, "disagree": 0}, "on_each_pair's_order": {"agree": 3, "disagree": 0, "too_close_to_tell": 3}}, "PBE0-D3(BJ) against ωB97M-V": {"on_each_member's_sign": {"agree": 4, "disagree": 0}, "on_each_pair's_order": {"agree": 3, "disagree": 0, "too_close_to_tell": 3}, "mean_difference": 0.0975, "mean_absolute_difference_as_percent_of_the_mean_size": 1.5, "mean_absolute_difference_in_changes_between_members_as_percent_of_their_mean_size": 14.9}, "r²SCAN-D4 against ωB97M-V": {"on_each_member's_sign": {"agree": 4, "disagree": 0}, "on_each_pair's_order": {"agree": 3, "disagree": 0, "too_close_to_tell": 3}, "mean_difference": 0.16, "mean_absolute_difference_as_percent_of_the_mean_size": 2.4, "mean_absolute_difference_in_changes_between_members_as_percent_of_their_mean_size": 21.3}, "B2GP-PLYP-D3(BJ) against ωB97M-V": {"on_each_member's_sign": {"agree": 4, "disagree": 0}, "on_each_pair's_order": {"agree": 5, "disagree": 0, "too_close_to_tell": 1}, "mean_difference": 0.0575, "mean_absolute_difference_as_percent_of_the_mean_size": 0.9, "mean_absolute_difference_in_changes_between_members_as_percent_of_their_mean_size": 8.2}, "CCSD(T) against ωB97M-V": {"on_each_member's_sign": {"agree": 4, "disagree": 0}, "on_each_pair's_order": {"agree": 4, "disagree": 0, "too_close_to_tell": 2}, "mean_difference": 0.0775, "mean_absolute_difference_as_percent_of_the_mean_size": 1.2, "mean_absolute_difference_in_changes_between_members_as_percent_of_their_mean_size": 8.2}}}, {"quantity": "the adiabatic electron affinity, in eV", "methods_and_checks": ["Single points in PySCF, in a triple-zeta basis with diffuse functions (quadruple zeta for CCSD(T)), on ωB97X-D3(BJ) structures, with a shared spin–orbit shift and, unless the value is vertical, zero-point energy. A member may never have been made. Each ion has the lowest form that any start reached. Other isomers weren't searched for, and may lie lower. The check that follows covers only the members that are marked as within it. On 36 measured adiabatic electron affinities of transition metals' compounds (mostly oxides and carbonyls, with only two halides), ωB97M-V is off by a mean of 0.20 eV (9.8%), which passes the limit of 12% that was set beforehand, as do its trends."], "members": [{"member": "ZrCpH (X = Cp)", "note": "The methods disagree on the spin of ZrCpH⁻: the doublet is lower in ωB97M-V, by up to 0.03 eV. The relaxed ZrCpH⁻ is taken as the quartet in every method.", "ωB97M-V": 0.45, "PBE0-D3(BJ)": 0.63, "r²SCAN-D4": 0.7, "B2GP-PLYP-D3(BJ)": 0.47, "CCSD(T)": 0.55}, {"member": "ZrH2 (X = H)", "note": "It's within the check. In the reference determinant of B2GP-PLYP-D3(BJ), ZrH2⁻ is a mixture of spins (⟨S²⟩ is 1.32, against 0.75 for a pure doublet), which makes B2GP-PLYP-D3(BJ) less sure.", "ωB97M-V": 0.7, "PBE0-D3(BJ)": 0.61, "r²SCAN-D4": 0.63, "B2GP-PLYP-D3(BJ)": 0.58, "CCSD(T)": 0.86}, {"member": "ZrHF (X = F)", "note": "In the reference determinant of CCSD(T), ZrHF⁻ is a mixture of spins (⟨S²⟩ is 0.93, against 0.75 for a pure doublet), which makes CCSD(T) and B2GP-PLYP-D3(BJ) less sure.", "ωB97M-V": 0.84, "PBE0-D3(BJ)": 0.75, "r²SCAN-D4": 0.75, "B2GP-PLYP-D3(BJ)": 0.74, "CCSD(T)": 0.99}, {"member": "ZrHCl (X = Cl)", "ωB97M-V": 1.12, "PBE0-D3(BJ)": 0.92, "r²SCAN-D4": 0.95, "B2GP-PLYP-D3(BJ)": 1.05, "CCSD(T)": 1.22}], "agreement": {"margin": 0.05, "all methods": {"on_each_member's_sign": {"agree": 4, "disagree": 0}, "on_each_pair's_order": {"agree": 4, "disagree": 1, "too_close_to_tell": 1}}, "PBE0-D3(BJ) against ωB97M-V": {"on_each_member's_sign": {"agree": 4, "disagree": 0}, "on_each_pair's_order": {"agree": 5, "disagree": 0, "too_close_to_tell": 1}, "mean_difference": -0.05, "mean_absolute_difference_as_percent_of_the_mean_size": 18.0, "mean_absolute_difference_in_changes_between_members_as_percent_of_their_mean_size": 53.0}, "r²SCAN-D4 against ωB97M-V": {"on_each_member's_sign": {"agree": 4, "disagree": 0}, "on_each_pair's_order": {"agree": 4, "disagree": 1, "too_close_to_tell": 1}, "mean_difference": -0.02, "mean_absolute_difference_as_percent_of_the_mean_size": 18.6, "mean_absolute_difference_in_changes_between_members_as_percent_of_their_mean_size": 59.5}, "B2GP-PLYP-D3(BJ) against ωB97M-V": {"on_each_member's_sign": {"agree": 4, "disagree": 0}, "on_each_pair's_order": {"agree": 6, "disagree": 0}, "mean_difference": -0.0675, "mean_absolute_difference_as_percent_of_the_mean_size": 10.0, "mean_absolute_difference_in_changes_between_members_as_percent_of_their_mean_size": 20.9}, "CCSD(T) against ωB97M-V": {"on_each_member's_sign": {"agree": 4, "disagree": 0}, "on_each_pair's_order": {"agree": 6, "disagree": 0}, "mean_difference": 0.128, "mean_absolute_difference_as_percent_of_the_mean_size": 16.4, "mean_absolute_difference_in_changes_between_members_as_percent_of_their_mean_size": 10.7}}}, {"quantity": "the peak of the total cross section for ionisation by electrons, in Å²", "methods_and_checks": ["The binary-encounter-Bethe (BEB) model, on PySCF's Hartree–Fock orbitals with its threshold moved to DFT's ionisation energy, or on G₀W₀'s levels from ωB97X-D3(BJ). Both have core potentials beyond Ne. On 1 measured peak cross section of a transition metal's compound, BEB on Hartree–Fock's levels is off by 0.30 Å² (2.0%), but that is too few to judge."], "members": [{"member": "ZrCpH (X = Cp)", "BEB on Hartree–Fock's levels": 16.7, "BEB on G₀W₀'s levels": 18.7}, {"member": "ZrH2 (X = H)", "BEB on Hartree–Fock's levels": 7.0, "BEB on G₀W₀'s levels": 7.71}, {"member": "ZrHF (X = F)", "BEB on Hartree–Fock's levels": 6.48, "BEB on G₀W₀'s levels": 7.46}, {"member": "ZrHCl (X = Cl)", "BEB on Hartree–Fock's levels": 9.06, "BEB on G₀W₀'s levels": 10.1}], "agreement": {"BEB on G₀W₀'s levels against BEB on Hartree–Fock's levels": {"on_each_member's_sign": {"agree": 4, "disagree": 0}, "on_each_pair's_order": {"agree": 6, "disagree": 0}, "mean_difference": 1.18, "mean_absolute_difference_as_percent_of_the_mean_size": 12.1, "mean_absolute_difference_in_changes_between_members_as_percent_of_their_mean_size": 12.0}}}, {"quantity": "the mean static electronic polarisability, in Å³", "methods_and_checks": ["ωB97M-V without its VV10 term, in PySCF, with all electrons in x2c-TZVPPall and diffuse functions. The polarisability is the electronic part alone, from the dipole in small static fields. The check that follows covers only the members that are marked as within it. On 16 measured polarisabilities (of hydrides, halides, three metallocenes and OsO4), ωB97M-V is off by a mean of 0.31 Å³ (3.6%), which passes the limit of 6% that was set beforehand, as do its trends."], "members": [{"member": "ZrCpH (X = Cp)", "ωB97M-V": 18.0}, {"member": "ZrH2 (X = H)", "ωB97M-V": 12.6}, {"member": "ZrHF (X = F)", "ωB97M-V": 12.4}, {"member": "ZrHCl (X = Cl)", "ωB97M-V": 13.4}]}]}